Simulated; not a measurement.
{"formula": "Hg3CrO5", "space_group": "Pca2_1", "property": "electric field gradients and quadrupole couplings", "method": {"name": "r²SCAN+U (U = 1 eV on Cr)", "program": "dft", "known_error": "These runs use the DFT code's usual PAW data, as the ground state did."}, "notes": ["The gradients are for atoms at rest. Vzz is the tensor's principal value of largest size. A coupling is the size of eQVzz/h, for the isotope's tabulated quadrupole moment Q (Stone, IAEA, INDC(NDS)-0833, 2021). A site's number counts its element's sites in the structure's order.", "Spin–orbit coupling is left out, which can move the gradients at and beside Hg. In our tests it moved some heavy elements' by next to nothing, and Bi's in Bi₂Se₃ by over half.", "The remaining notes are on the crystal's structure and ground state.", "In our tests on oxides, the gap in r²SCAN with a U missed measured ones by 0.5 eV on average, and was about as often too wide as too narrow."], "caution": "Some of these results are doubtful; see the notes after them.", "values": {"sites": {"Hg1": {"Vzz_1e21_V_per_m2": -51.8, "asymmetry": 0.13, "Vzz_axis": "towards a neighbouring O", "isotope": "201Hg", "quadrupole_coupling_size_MHz": 485, "highest_NQR_line_MHz": 243}, "Hg2": {"Vzz_1e21_V_per_m2": -45.9, "asymmetry": 0.19, "Vzz_axis": "towards a neighbouring O", "isotope": "201Hg", "quadrupole_coupling_size_MHz": 430, "highest_NQR_line_MHz": 216}, "Hg3": {"Vzz_1e21_V_per_m2": -31.5, "asymmetry": 0.31, "Vzz_axis": "at 21° to its shortest bond (to O)", "isotope": "201Hg", "quadrupole_coupling_size_MHz": 294, "highest_NQR_line_MHz": 150}, "Hg4": {"Vzz_1e21_V_per_m2": -38.3, "asymmetry": 0.23, "Vzz_axis": "at 17° to its shortest bond (to O)", "isotope": "201Hg", "quadrupole_coupling_size_MHz": 358, "highest_NQR_line_MHz": 181}, "Hg5": {"Vzz_1e21_V_per_m2": -49.2, "asymmetry": 0.12, "Vzz_axis": "along b (towards a neighbouring O)", "isotope": "201Hg", "quadrupole_coupling_size_MHz": 460, "highest_NQR_line_MHz": 231}, "Hg6": {"Vzz_1e21_V_per_m2": -53.2, "asymmetry": 0.14, "Vzz_axis": "towards a neighbouring O", "isotope": "201Hg", "quadrupole_coupling_size_MHz": 498, "highest_NQR_line_MHz": 250}, "Cr1": {"Vzz_1e21_V_per_m2": -1.1, "asymmetry": 0.88, "isotope": "53Cr", "quadrupole_coupling_size_MHz": 4.0, "highest_NQR_line_MHz": 2.25}, "Cr2": {"Vzz_1e21_V_per_m2": -1.33, "asymmetry": 0.45, "isotope": "53Cr", "quadrupole_coupling_size_MHz": 4.84, "highest_NQR_line_MHz": 2.5}, "O1": {"Vzz_1e21_V_per_m2": 2.59, "asymmetry": 0.56, "isotope": "17O", "quadrupole_coupling_size_MHz": 1.6, "highest_NQR_line_MHz": 0.455}, "O2": {"Vzz_1e21_V_per_m2": 5.49, "asymmetry": 0.44, "isotope": "17O", "quadrupole_coupling_size_MHz": 3.4, "highest_NQR_line_MHz": 0.984}, "O3": {"Vzz_1e21_V_per_m2": -9.18, "asymmetry": 0.06, "isotope": "17O", "quadrupole_coupling_size_MHz": 5.68, "highest_NQR_line_MHz": 1.7}, "O4": {"Vzz_1e21_V_per_m2": -11.0, "asymmetry": 0.1, "isotope": "17O", "quadrupole_coupling_size_MHz": 6.84, "highest_NQR_line_MHz": 2.05}, "O5": {"Vzz_1e21_V_per_m2": 2.26, "asymmetry": 0.77, "isotope": "17O", "quadrupole_coupling_size_MHz": 1.4, "highest_NQR_line_MHz": 0.383}, "O6": {"Vzz_1e21_V_per_m2": 2.79, "asymmetry": 0.94, "isotope": "17O", "quadrupole_coupling_size_MHz": 1.73, "highest_NQR_line_MHz": 0.461}, "O7": {"Vzz_1e21_V_per_m2": -3.86, "asymmetry": 0.98, "isotope": "17O", "quadrupole_coupling_size_MHz": 2.39, "highest_NQR_line_MHz": 0.634}, "O8": {"Vzz_1e21_V_per_m2": 2.04, "asymmetry": 0.95, "isotope": "17O", "quadrupole_coupling_size_MHz": 1.26, "highest_NQR_line_MHz": 0.336}, "O9": {"Vzz_1e21_V_per_m2": 2.7, "asymmetry": 0.32, "isotope": "17O", "quadrupole_coupling_size_MHz": 1.67, "highest_NQR_line_MHz": 0.491}, "O10": {"Vzz_1e21_V_per_m2": 5.7, "asymmetry": 0.04, "isotope": "17O", "quadrupole_coupling_size_MHz": 3.53, "highest_NQR_line_MHz": 1.06}}}, "structure": {"cell": {"a": 11.522, "b": 9.437, "c": 10.45}, "sites": [["Hg", "4a", 0.09, 0.2495, 0], ["Hg", "4a", 0.0866, 0.5792, 0.1752], ["Hg", "4a", 0.0886, 0.6673, 0.8417], ["Hg", "4a", 0.136, 0.8418, 0.1538], ["Hg", "4a", 0.1172, 0.9367, 0.8154], ["Hg", "4a", 0.2443, 0.267, 0.251], ["Cr", "4a", 0.1347, 0.0552, 0.5003], ["Cr", "4a", 0.1465, 0.5524, 0.5028], ["O", "4a", 0.0176, 0.9929, 0.5732], ["O", "4a", 0.0278, 0.5117, 0.4156], ["O", "4a", 0.0925, 0.3449, 0.1776], ["O", "4a", 0.1104, 0.1679, 0.82], ["O", "4a", 0.1246, 0.2255, 0.4917], ["O", "4a", 0.1341, 0.493, 0.6517], ["O", "4a", 0.1449, -0.0061, 0.354], ["O", "4a", 0.1534, 0.7223, 0.5091], ["O", "4a", 0.2339, 0.4937, 0.9337], ["O", "4a", 0.2448, 0.0213, 0.0865]], "relaxed_in": "r²SCAN+U (U = 1 eV on Cr)", "starting_structure": "a calculated one from the Materials Project"}, "ground_state": {"method": "r²SCAN+U", "program": "dft", "energy_above_hull_meV_per_atom": 5, "magnetic_order": "none"}, "notes_on_the_results": {"notes": ["We haven't compared a gradient at Hg1, Hg2, Hg3, Hg4, Hg5 and Hg6 with measurement, so the known error doesn't cover it.", "Where the asymmetry is near 1, Vzz's sign and axis say little."]}, "run_times": {"this_property": ["r²SCAN+U single point with electric field gradients (72 atoms, 36 k-points): 7.5 min on 4 vCPUs (Intel Xeon)."]}}